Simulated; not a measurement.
{"formula": "C2H10N2OS3W", "space_group": "P2_1/c", "property": "orbital make-up of the electronic states", "method": {"name": "r²SCAN+rVV10, with Löwdin's projections of the states", "program": "our DFT code", "known_error": "In our tests on 61 crystals, our DFT code and VASP agreed within 0.05 eV on a centre and 1 point on a share nine times in ten, but another choice of orbitals often changes a share by 10 to 60% of itself, and typically moves a centre by 0.1 eV, or by 0.3 for an early metal's d and 0.7 for a metal's p."}, "notes": ["Our DFT code projects the states on free atoms' orbitals, made orthogonal by Löwdin's method, and our own script averages over energy, so counts and shares are approximate.", "A shell's centre is the mean energy of the middle 80% of its filled states, over all its element's atoms, and its marks are the means around their 10% and 90% points. Its count includes its share of the bonds, so a formally empty shell has one too.", "Energies are from the valence-band top, and states are counted down to −12 eV. A shell may have gaps between its marks, so its centre is a mean and needn't be a level. Weight in a distant band can pull a mark far out, and the centre too.", "The shares of the highest filled and the lowest empty state are means over any states that are degenerate with them. Those within 0.3 eV can differ, since a flatter band nearby can outweigh that state.", "The rest of the states lies in shells that aren't named, such as most elements' outer s, or in no orbital, as between the atoms. Most metals' empty p shells aren't projected on, so their neighbours' counts and shares take in part of that weight.", "These states are calculated without spin–orbit coupling, which would split W 5d.", "The remaining notes are on the crystal's structure and ground state.", "In a crystal of molecules, the gap in r²SCAN+rVV10 was typically 35 to 45% narrower than by G₀W₀ in our tests."], "caution": "Some of these results are doubtful; see the notes after them.", "values": {"filled_shells": {"N 2p": {"electrons_per_atom": 3.9, "centre_eV": -8.15, "lower_mark_eV": -10.0, "upper_mark_eV": -4.7}, "H 1s": {"electrons_per_atom": 0.6, "centre_eV": -7.06, "lower_mark_eV": -10.6, "upper_mark_eV": -4.4}, "W 5d": {"electrons_per_atom": 4.2, "centre_eV": -3.25, "lower_mark_eV": -7.8, "upper_mark_eV": -2.0}, "C 2p": {"electrons_per_atom": 2.9, "centre_eV": -6.04, "lower_mark_eV": -9.5, "upper_mark_eV": -4.2}, "O 2p": {"electrons_per_atom": 4.8, "centre_eV": -3.33, "lower_mark_eV": -4.6, "upper_mark_eV": -1.0}, "S 3p": {"electrons_per_atom": 4.7, "centre_eV": -1.45, "lower_mark_eV": -3.0, "upper_mark_eV": -0.3}}, "shares_within_0.3_eV_of_the_valence_band_top_percent": {"S 3p": 92, "O 2p": 3, "W 5d": 1, "N 2p": 1, "H 1s": 1, "the rest": 2}, "shares_within_0.3_eV_of_the_conduction_band_bottom_percent": {"W 5d": 51, "S 3p": 32, "O 2p": 4, "H 1s": 3, "C 2p": 1, "N 2p": 1, "the rest": 8}, "shares_of_the_highest_filled_state_percent": {"S 3p": 94, "O 2p": 3, "W 5d": 1, "the rest": 1}, "shares_of_the_lowest_empty_state_percent": {"W 5d": 53, "S 3p": 28, "H 1s": 5, "O 2p": 4, "C 2p": 1, "the rest": 9}}, "structure": {"cell": {"a": 8.81, "b": 10.56, "c": 12.646, "beta": 132.93}, "sites": [["N", "4e", 0.1519, 0.0874, 0.2329], ["N", "4e", 0.2108, 0.659, 0.2814], ["H", "4e", -0.0006, 0.2098, 0.7554], ["H", "4e", 0.006, 0.0581, 0.1395], ["H", "4e", 0.0447, 0.2449, 0.4101], ["H", "4e", 0.138, 0.0231, 0.3839], ["H", "4e", 0.19, 0.1685, 0.2093], ["H", "4e", 0.2186, 0.5854, 0.2314], ["H", "4e", 0.2549, 0.0152, 0.2615], ["H", "4e", 0.2664, 0.6248, 0.3787], ["H", "4e", 0.3071, 0.7323, 0.3023], ["H", "4e", 0.316, 0.1465, 0.4445], ["W", "4e", 0.4604, 0.6279, 0.6918], ["C", "4e", 0.003, 0.2105, 0.3121], ["C", "4e", 0.1602, 0.1126, 0.3528], ["O", "4e", 0.3873, 0.6227, 0.792], ["S", "4e", 0.1987, 0.1191, 0.6588], ["S", "4e", 0.3144, 0.034, 0.0402], ["S", "4e", 0.3492, 0.6948, 0.0714]], "relaxed_in": "r²SCAN+rVV10", "starting_structure": "a measured one from the Crystallography Open Database"}, "ground_state": {"method": "r²SCAN+rVV10", "program": "our DFT code", "energy_above_hull_meV_per_atom": 56, "magnetic_order": "none"}, "notes_on_the_results": {"notes": ["What a shell has below the lowest energy that is counted, as in the 2s bands of N, O and F, is left out, so its count can be short. That limit may run through a band here, so the marks and centres of N 2p and H 1s may depend on it."]}, "run_times": {"this_property": ["Our DFT code, r²SCAN+rVV10 single point with density of states (76 atoms, 3×3×3 k-mesh, 252-point k-mesh for the density of states): 3.0 min on 16 vCPUs (Intel Xeon)."]}}